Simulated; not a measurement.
{"formula": "NpCu4Al8", "space_group": "I4/mmm", "property": "Bader charges", "method": {"name": "r²SCAN, with Bader's analysis of the density", "program": "our DFT code", "known_error": "In our tests on over 100 crystals, our DFT code's and VASP's mean charges of an element differed by 0.01 e in the median, and by about 0.3 e at most, in perchlorates, where our DFT code's match a calculation with all the electrons."}, "notes": ["Sites are numbered by element in the order of the structure's list, and are given only where an element's atoms differ by 0.05 e or more.", "A Bader charge is not an oxidation state: in a salt it's usually smaller, and in an alloy it also counts how the atoms share the space.", "Our own script averages the atoms' charges, and gives any maximum of the density on a bond between two like atoms of a non-metal or metalloid to those atoms.", "Electrons between the atoms, as in an electride, count as an atom's unless the density has a maximum there.", "The values leave out spin–orbit coupling.", "The remaining notes are on the crystal's structure and ground state.", "A partly filled 5f shell has several states in r²SCAN, and a calculation can end in one that is up to 0.1 eV per atom above the lowest, with another gap and another ranking of the magnetic orders. In our tests, r²SCAN's volumes for metals with moments on uranium, plutonium or americium ran from 6% too small to 15% too large.", "The ground state's moments on neptunium are the spins alone, without the orbital moments that spin–orbit coupling brings. The real moments on neptunium, and their order, may be quite different, and in many such metals they vanish.", "DFT can miss strong correlation in the 5f bands of neptunium, so the real states at the Fermi level may be quite different.", "r²SCAN can give a metal moments that are too large, or that the real one lacks, and can choose the wrong order."], "structure": {"cell": {"a": 8.779, "c": 5.072}, "sites": [["Np", "2a", 0, 0, 0], ["Cu", "8f", 0.25, 0.25, 0.25], ["Al", "8i", 0.3477, 0, 0], ["Al", "8j", 0.2803, 0.5, 0]], "relaxed_in": "r²SCAN", "starting_structure": "a calculated one from the Materials Project"}, "values": {"mean_charges_e": {"Np": 1.0, "Cu": -1.4, "Al": 0.57}, "charges_of_unlike_sites_e": {"Al1": 0.48, "Al2": 0.66}, "mean_basin_volumes_Å3": {"Np": 21.8, "Cu": 17.8, "Al": 12.8}}, "ground_state": {"method": "r²SCAN", "program": "our DFT code", "energy_above_hull_meV_per_atom": 0, "magnetic_order": "antiferromagnetic"}, "run_times": {"this_property": ["Our DFT code, r²SCAN single point with Bader charges (26 atoms, 240 k-points, spin-polarised): 89 s on 16 vCPUs (AMD EPYC)."]}}